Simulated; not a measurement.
{"formula": "Ti2FeCoIr2Ga2", "space_group": "P-4m2", "property": "Mössbauer parameters", "of": {"nucleus": "193Ir"}, "method": {"name": "r²SCAN", "program": "dft", "known_error": "These runs use the DFT code's usual PAW data, as the ground state did."}, "notes": ["The hyperfine field rests on the calculated magnetic order, leaves out its orbital and dipolar parts, which can be as large, and isn't given as a value. It has hardly been tested at this nucleus, and may be several times off.", "Spin–orbit coupling is left out, which can move the gradients at and beside Ir. In our tests it moved some heavy elements' by next to nothing, and Bi's in Bi₂Se₃ by over half.", "The gradients are those of the magnetic state, whose order, uneven filling of the orbitals or slight distortion can give a site a gradient or an asymmetry that the structure's symmetry forbids.", "The remaining notes are on the crystal's structure and ground state.", "r²SCAN puts the magnetic metals Cr, Fe and Co too low in energy beside many of their compounds, so one that has been made can seem unstable, most of all where that element is among its competing phases.", "r²SCAN can give a metal moments that are too large, or that the real one lacks, and can choose the wrong order."], "caution": "Some of these results are doubtful; see the notes after them.", "values": {"sites": {"Ir1": {"isomer_shift_mm_per_s": 0.64, "quadrupole_splitting_mm_per_s": -0.37, "Vzz_1e21_V_per_m2": -2.42, "asymmetry": 0, "Vzz_axis": "along c", "contact_hyperfine_field_T": null}, "Ir2": {"isomer_shift_mm_per_s": 0.71, "quadrupole_splitting_mm_per_s": 0.4, "Vzz_1e21_V_per_m2": 2.59, "asymmetry": 0, "Vzz_axis": "along c", "contact_hyperfine_field_T": null}}, "mean_isomer_shift_mm_per_s": 0.67}, "structure": {"cell": {"a": 4.227, "c": 5.985}, "sites": [["Ti", "2g", 0, 0.5, 0.2488], ["Fe", "1a", 0, 0, 0], ["Co", "1c", 0.5, 0.5, 0.5], ["Ir", "1b", 0.5, 0.5, 0], ["Ir", "1d", 0, 0, 0.5], ["Ga", "2g", 0, 0.5, 0.7488]], "relaxed_in": "r²SCAN", "starting_structure": "a calculated one from the Open Quantum Materials Database"}, "ground_state": {"method": "r²SCAN", "program": "dft", "energy_above_hull_meV_per_atom": 41, "magnetic_order": "antiferromagnetic"}, "notes_on_the_results": {"notes": ["The parameters are for atoms at rest. Velocities are for the γ ray of 73 keV. The splitting has the sign of eQVzz, for the ground level's tabulated quadrupole moment Q of +751 mb (Stone, IAEA, INDC(NDS)-0833, 2021). A site's number counts its element's sites in the structure's order.", "At Ir1, a coarser mesh of k-points changes the quadrupole splitting by 0.07 mm/s.", "At Ir1 the calculation gives a contact hyperfine field of size 16.4 T.", "At Ir2 the calculation gives a contact hyperfine field of zero.", "By Löwdin's projections in the DFT code, Ir1's d orbitals hold 8.04 electrons, and dxy + dx²−y² − (dxz + dyz)/2 − dz² is −0.05, with z along the axis of Vzz; Ir2's d orbitals hold 8.06 electrons, and dxy + dx²−y² − (dxz + dyz)/2 − dz² is +0.05, with z along the axis of Vzz. These counts move charge from anions to cations, so they compare only between sites with like neighbours, and to about 0.03 electron. A positive imbalance makes Vzz more positive, but uneven p orbitals, which aren't counted, often outweigh it.", "The isomer shift is against Ir metal, from the density at the nucleus by a straight line that is fitted to the measured shifts of 7 sites. So few sites make the known error itself unsure, and five of them are complex ions, which we calculated in salts of our own choice."]}, "run_times": {"this_property": ["r²SCAN single point with electric field gradients (32 atoms, 250 k-points, spin-polarised): 2.6 min on 16 vCPUs (Intel Xeon).", "r²SCAN single point with electric field gradients on a coarser k-mesh as a check (32 atoms, 175 k-points, spin-polarised): 4.0 min on 16 vCPUs (Intel Xeon).", "r²SCAN single point (32 atoms, 216 k-points, spin-polarised): 2.2 min on 16 vCPUs (AMD EPYC).", "Together these used 2.4 vCPU-hours."]}}